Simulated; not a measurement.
{"formula": "La2RhCu3Sn4", "space_group": "P-4m2", "property": "electric field gradients and quadrupole couplings", "method": {"name": "r²SCAN", "program": "dft", "known_error": "In our tests on 74 crystals, 83 quadrupole couplings of various elements lay typically 10% from the measured ones, and within 25% four times in five, though small ones can be far off."}, "notes": ["Spin–orbit coupling is left out, which can move the gradients at and beside Sn. In our tests it moved some heavy elements' by next to nothing, and Bi's in Bi₂Se₃ by over half."], "caution": "Some of these results are doubtful; see the notes after them.", "structure": {"cell": {"a": 4.523, "c": 10.576}, "sites": [["La", "2g", 0, 0.5, 0.2397], ["Rh", "1a", 0, 0, 0], ["Cu", "1b", 0.5, 0.5, 0], ["Cu", "2g", 0, 0.5, 0.6324], ["Sn", "1c", 0.5, 0.5, 0.5], ["Sn", "1d", 0, 0, 0.5], ["Sn", "2g", 0, 0.5, 0.8741]], "relaxed_in": "r²SCAN", "starting_structure": "a calculated one from the Alexandria database"}, "values": {"sites": null}, "ground_state": {"method": "r²SCAN", "program": "dft", "energy_above_hull_meV_per_atom": 37, "magnetic_order": "none"}, "notes_on_the_results": {"notes": ["The gradients are for atoms at rest. Vzz is the tensor's principal value of largest size, in 10²¹ V/m², and η its asymmetry. C_Q is the size of eQVzz/h, for ⁶³Cu, which has spin 3/2 and Q = −220 mb (Stone, IAEA, INDC(NDS)-0833, 2021). A site's number counts its element's sites in the structure's order. None is given as a value, since a gradient at Cu didn't settle.", "At Cu1, Vzz = +0.27 along c and η = 0, so ⁶³Cu has C_Q = 1.45 MHz and its NQR line at 0.725 MHz. A coarser mesh of k-points changes it by 21%.", "The gradient at Cu2 didn't settle, since its Vzz of about −0.15 changes by 0.08 on a coarser mesh of k-points.", "By Löwdin's projections, Cu1's d orbitals hold 9.73 electrons, and dxy + dx²−y² − (dxz + dyz)/2 − dz² is +0.01, with z along the axis of Vzz. These counts move charge from anions to cations, so they compare only between sites with like neighbours, and to about 0.03 electron. A positive imbalance makes Vzz more positive, but uneven p orbitals, which aren't counted, often outweigh it.", "Vzz at other sites: La −2.79, Rh −1.99, Sn1 −17.7, Sn2 −16.8, Sn3 −5.84.", "At another element's site that isn't called unsure, a coarser mesh of k-points may change the gradient by up to a quarter, or by 0.04 × 10²¹ V/m² where it is small."]}, "run_times": {"this_property": ["r²SCAN single point with electric field gradients (10 atoms, 1,960 k-points): 41 s on 16 vCPUs (AMD EPYC).", "r²SCAN single point with electric field gradients (10 atoms, 864 k-points): 82 s on 4 vCPUs (AMD EPYC).", "r²SCAN single point (10 atoms, 384 k-points): 56 s on 4 vCPUs (AMD EPYC).", "Together these used 20 vCPU-minutes."]}}